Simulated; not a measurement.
{"material": "amorphous Hf₀.₉B₀.₁O₁.₉₅ on GaN", "family": "amorphous insulators on GaN and silicon carbide", "design": {"channel": "GaN", "host": "Hf", "guest": "B", "share": 0.1, "nitrogen": 0}, "what": "one periodic stack of amorphous Hf₀.₉B₀.₁O₁.₉₅ and GaN(0001), with two interfaces", "formula": "Ga120Hf33B4H18N120O81", "method": "Quenched from the melt with the learned potential PET-MAD, and partly relaxed in r²SCAN with the channel's inner planes held. The barriers use this stack's line-up, HSE06 edges for the channel, and dielectric-dependent PBE0 edges for the vibrating glass. The channel is two mirrored halves, whose backs are capped with hydrogen and face each other across a gap.", "check_against_measurements": {"summary": "Barriers for holes were compared with 18 photoemission values from three groups, mostly of simple oxides on GaN. A change of insulator within one group's values was 0.63 eV off, against 1.03 eV for predicting no change, but among the metal oxides alone it was hardly better than predicting no change. Barriers for electrons failed the same check (1.6 eV off, no better than no change), and oxynitrides, the interface's own dipole and the other properties are unchecked.", "properties": {"barrier for holes": {"bar": "missed, with an error in a change of 0.63 eV, where 0.5 was allowed and predicting no change gives 1.03", "least_change_taken_as_resolved": "0.65 eV"}}, "failed": {"barrier for electrons": "an error in a change of 1.63 eV, against a bar of 0.50 and 1.60 for predicting no change"}}, "known_limit": "Against 12 measured cases on GaN and SiC, ten of this method's conduction edges were within about 0.8 eV, as often high as low. MgO's was about 3 eV too low, and that of an oxide of Al and Ti 1.5 eV too high. So a change in the barrier for electrons between insulators was no better than predicting none.", "caveats": ["By our own rule, a cell is partly crystallised if its cations' strongest Bragg peak is over half a perfect crystal's. Glassy ones have 0.15 to 0.4 of it, and some lie between.", "The hybrid's gaps of these glasses can miss those of real films by about 2 eV either way. Silica's is 9.9 eV against a measured 8.9 (Afanas'ev and Stesmans, 2000), and MgO's barriers on GaN are 2.3 eV for holes and 0.1 for electrons, against a measured 1.2 and 2.8 (Supardan and colleagues, 2019)."], "against_photoemission": "This very pair wasn't compared. In the check's HfO₂ on GaN, the barrier for holes is 0.31 eV above the median of 2 series of measurements (whose values span 1.3 eV). This design may miss by another amount.", "quench_ps": 13.8, "partly_crystallised": false, "strongest_bragg_peak_of_the_cations": 0.217, "barriers_ev": {"electrons": 2.393, "holes": 0.727}, "r2scan_gap_at_one_k_point_ev": 2.366, "largest_force_left_ev_angstrom": 0.09, "structure_from_learned_potential": {"lattice_angstrom": [[9.567, 5.524, 0.0], [-9.567, 5.524, 0.0], [0.0, 0.0, 45.683]], "sites_fractional": [["Ga", 0.0054, 0.5024, 0.6147], ["Ga", 0.1694, 0.8347, 0.6143], ["Ga", 0.0052, 0.9998, 0.6163], ["Ga", 0.1699, 0.3357, 0.6147], ["Ga", 0.3374, 0.6687, 0.6147], ["Ga", 0.3427, 0.1695, 0.6155], ["Ga", 0.5026, 0.4997, 0.6127], ["Ga", 0.6738, 0.8353, 0.612], ["Ga", 0.503, 0.0031, 0.6074], ["Ga", 0.6737, 0.3412, 0.6145], ["Ga", 0.8331, 0.6703, 0.6117], ["Ga", 0.8429, 0.169, 0.6163], ["N", 0.1711, 0.6683, 0.6006], ["N", 0.3366, 0.0017, 0.5992], ["N", 0.1723, 0.1678, 0.6022], ["N", 0.3358, 0.5008, 0.5998], ["N", 0.5059, 0.8369, 0.6003], ["N", 0.5062, 0.3356, 0.5992], ["N", 0.6658, 0.6664, 0.5985], ["N", 0.8406, 0.0046, 0.6004], ["N", 0.6744, 0.1708, 0.6023], ["N", 0.8407, 0.5058, 0.5999], ["N", 0.002, 0.8353, 0.5998], ["N", 0.0027, 0.3348, 0.6004], ["Ga", 0.1669, 0.6667, 0.5577], ["Ga", 0.3321, 0.0004, 0.5565], ["Ga", 0.1673, 0.1667, 0.5584], ["Ga", 0.3333, 0.4996, 0.5574], ["Ga", 0.5003, 0.832, 0.5566], ["Ga", 0.5004, 0.3334, 0.5571], ["Ga", 0.6661, 0.6658, 0.5563], ["Ga", 0.8355, 0.0016, 0.5576], ["Ga", 0.6699, 0.1693, 0.5573], ["Ga", 0.8347, 0.5009, 0.5573], ["Ga", 0.0004, 0.8343, 0.5573], ["Ga", 0.0007, 0.3338, 0.5577], ["N", 0.0, 0.5, 0.5433], ["N", 0.1667, 0.8333, 0.5433], ["N", 0.0, 0.0, 0.5433], ["N", 0.1667, 0.3333, 0.5433], ["N", 0.3333, 0.6667, 0.5433], ["N", 0.3333, 0.1667, 0.5433], ["N", 0.5, 0.5, 0.5433], ["N", 0.6667, 0.8333, 0.5433], ["N", 0.5, 0.0, 0.5433], ["N", 0.6667, 0.3333, 0.5433], ["N", 0.8333, 0.6667, 0.5433], ["N", 0.8333, 0.1667, 0.5433], ["Ga", 0.0, 0.5, 0.5005], ["Ga", 0.1667, 0.8333, 0.5005], ["Ga", 0.0, 0.0, 0.5005], ["Ga", 0.1667, 0.3333, 0.5005], ["Ga", 0.3333, 0.6667, 0.5005], ["Ga", 0.3333, 0.1667, 0.5005], ["Ga", 0.5, 0.5, 0.5005], ["Ga", 0.6667, 0.8333, 0.5005], ["Ga", 0.5, 0.0, 0.5005], ["Ga", 0.6667, 0.3333, 0.5005], ["Ga", 0.8333, 0.6667, 0.5005], ["Ga", 0.8333, 0.1667, 0.5005], ["N", 0.1667, 0.6667, 0.4865], ["N", 0.3333, 1.0, 0.4865], ["N", 0.1667, 0.1667, 0.4865], ["N", 0.3333, 0.5, 0.4865], ["N", 0.5, 0.8333, 0.4865], ["N", 0.5, 0.3333, 0.4865], ["N", 0.6667, 0.6667, 0.4865], ["N", 0.8333, 1.0, 0.4865], ["N", 0.6667, 0.1667, 0.4865], ["N", 0.8333, 0.5, 0.4865], ["N", 0.0, 0.8333, 0.4865], ["N", 1.0, 0.3333, 0.4865], ["Ga", 0.1667, 0.6667, 0.4436], ["Ga", 0.3333, 1.0, 0.4436], ["Ga", 0.1667, 0.1667, 0.4436], ["Ga", 0.3333, 0.5, 0.4436], ["Ga", 0.5, 0.8333, 0.4436], ["Ga", 0.5, 0.3333, 0.4436], ["Ga", 0.6667, 0.6667, 0.4436], ["Ga", 0.8333, 1.0, 0.4436], ["Ga", 0.6667, 0.1667, 0.4436], ["Ga", 0.8333, 0.5, 0.4436], ["Ga", 0.0, 0.8333, 0.4436], ["Ga", 1.0, 0.3333, 0.4436], ["N", 0.0, 0.5, 0.4296], ["N", 0.1667, 0.8333, 0.4296], ["N", 0.0, 0.0, 0.4296], ["N", 0.1667, 0.3333, 0.4296], ["N", 0.3333, 0.6667, 0.4296], ["N", 0.3333, 0.1667, 0.4296], ["N", 0.5, 0.5, 0.4296], ["N", 0.6667, 0.8333, 0.4296], ["N", 0.5, 0.0, 0.4296], ["N", 0.6667, 0.3333, 0.4296], ["N", 0.8333, 0.6667, 0.4296], ["N", 0.8333, 0.1667, 0.4296], ["Ga", 0.0, 0.5, 0.3868], ["Ga", 0.1667, 0.8333, 0.3868], ["Ga", 0.0, 0.0, 0.3868], ["Ga", 0.1667, 0.3333, 0.3868], ["Ga", 0.3333, 0.6667, 0.3868], ["Ga", 0.3333, 0.1667, 0.3868], ["Ga", 0.5, 0.5, 0.3868], ["Ga", 0.6667, 0.8333, 0.3868], ["Ga", 0.5, 0.0, 0.3868], ["Ga", 0.6667, 0.3333, 0.3868], ["Ga", 0.8333, 0.6667, 0.3868], ["Ga", 0.8333, 0.1667, 0.3868], ["N", 0.1667, 0.6667, 0.3728], ["N", 0.3333, 1.0, 0.3728], ["N", 0.1667, 0.1667, 0.3728], ["N", 0.3333, 0.5, 0.3728], ["N", 0.5, 0.8333, 0.3728], ["N", 0.5, 0.3333, 0.3728], ["N", 0.6667, 0.6667, 0.3728], ["N", 0.8333, 1.0, 0.3728], ["N", 0.6667, 0.1667, 0.3728], ["N", 0.8333, 0.5, 0.3728], ["N", 0.0, 0.8333, 0.3728], ["N", 1.0, 0.3333, 0.3728], ["H", 0.3333, 1.0, 0.3504], ["H", 0.1667, 0.1667, 0.3504], ["H", 0.3333, 0.5, 0.3504], ["H", 0.5, 0.8333, 0.3504], ["H", 0.6667, 0.6667, 0.3504], ["H", 0.6667, 0.1667, 0.3504], ["H", 0.8333, 0.5, 0.3504], ["H", 0.0, 0.8333, 0.3504], ["H", 1.0, 0.3333, 0.3504], ["Ga", 0.9941, 0.4943, 0.0005], ["Ga", 0.1612, 0.829, 0.0005], ["Ga", 0.9959, 0.9958, 0.9996], ["Ga", 0.1633, 0.3325, 0.9985], ["Ga", 0.3284, 0.6622, 0.9989], ["Ga", 0.3266, 0.1631, 0.0002], ["Ga", 0.4938, 0.4946, 0.0001], ["Ga", 0.6629, 0.8316, 0.0007], ["Ga", 0.4936, 0.9958, 1.0], ["Ga", 0.6592, 0.3313, 0.001], ["Ga", 0.8306, 0.6663, 0.0004], ["Ga", 0.8238, 0.1595, 0.0028], ["N", 0.1611, 0.6613, 0.0137], ["N", 0.3284, 0.9963, 0.0139], ["N", 0.1606, 0.1656, 0.0134], ["N", 0.3288, 0.4972, 0.0135], ["N", 0.4954, 0.8297, 0.0138], ["N", 0.4937, 0.3304, 0.015], ["N", 0.6619, 0.6638, 0.0134], ["N", 0.8292, 0.9951, 0.0146], ["N", 0.6581, 0.1636, 0.0143], ["N", 0.8289, 0.4981, 0.0141], ["N", 0.9965, 0.8297, 0.0148], ["N", 0.9945, 0.3276, 0.014], ["Ga", 0.1662, 0.6659, 0.0566], ["Ga", 0.3329, 0.9997, 0.0567], ["Ga", 0.1659, 0.1669, 0.0563], ["Ga", 0.3326, 0.4996, 0.0564], ["Ga", 0.4993, 0.8327, 0.0567], ["Ga", 0.499, 0.3331, 0.0571], ["Ga", 0.6662, 0.6662, 0.0566], ["Ga", 0.8334, 0.9989, 0.0572], ["Ga", 0.6651, 0.1664, 0.0572], ["Ga", 0.8331, 0.5001, 0.0568], ["Ga", 0.9999, 0.833, 0.057], ["Ga", 0.0002, 0.333, 0.0568], ["N", 0.0, 0.5, 0.0709], ["N", 0.1667, 0.8333, 0.0709], ["N", 0.0, 0.0, 0.0709], ["N", 0.1667, 0.3333, 0.0709], ["N", 0.3333, 0.6667, 0.0709], ["N", 0.3333, 0.1667, 0.0709], ["N", 0.5, 0.5, 0.0709], ["N", 0.6667, 0.8333, 0.0709], ["N", 0.5, 0.0, 0.0709], ["N", 0.6667, 0.3333, 0.0709], ["N", 0.8333, 0.6667, 0.0709], ["N", 0.8333, 0.1667, 0.0709], ["Ga", 0.0, 0.5, 0.1137], ["Ga", 0.1667, 0.8333, 0.1137], ["Ga", 0.0, 0.0, 0.1137], ["Ga", 0.1667, 0.3333, 0.1137], ["Ga", 0.3333, 0.6667, 0.1137], ["Ga", 0.3333, 0.1667, 0.1137], ["Ga", 0.5, 0.5, 0.1137], ["Ga", 0.6667, 0.8333, 0.1137], ["Ga", 0.5, 0.0, 0.1137], ["Ga", 0.6667, 0.3333, 0.1137], ["Ga", 0.8333, 0.6667, 0.1137], ["Ga", 0.8333, 0.1667, 0.1137], ["N", 0.1667, 0.6667, 0.1277], ["N", 0.3333, 1.0, 0.1277], ["N", 0.1667, 0.1667, 0.1277], ["N", 0.3333, 0.5, 0.1277], ["N", 0.5, 0.8333, 0.1277], ["N", 0.5, 0.3333, 0.1277], ["N", 0.6667, 0.6667, 0.1277], ["N", 0.8333, 1.0, 0.1277], ["N", 0.6667, 0.1667, 0.1277], ["N", 0.8333, 0.5, 0.1277], ["N", 0.0, 0.8333, 0.1277], ["N", 1.0, 0.3333, 0.1277], ["Ga", 0.1667, 0.6667, 0.1706], ["Ga", 0.3333, 1.0, 0.1706], ["Ga", 0.1667, 0.1667, 0.1706], ["Ga", 0.3333, 0.5, 0.1706], ["Ga", 0.5, 0.8333, 0.1706], ["Ga", 0.5, 0.3333, 0.1706], ["Ga", 0.6667, 0.6667, 0.1706], ["Ga", 0.8333, 1.0, 0.1706], ["Ga", 0.6667, 0.1667, 0.1706], ["Ga", 0.8333, 0.5, 0.1706], ["Ga", 0.0, 0.8333, 0.1706], ["Ga", 1.0, 0.3333, 0.1706], ["N", 0.0, 0.5, 0.1846], ["N", 0.1667, 0.8333, 0.1846], ["N", 0.0, 0.0, 0.1846], ["N", 0.1667, 0.3333, 0.1846], ["N", 0.3333, 0.6667, 0.1846], ["N", 0.3333, 0.1667, 0.1846], ["N", 0.5, 0.5, 0.1846], ["N", 0.6667, 0.8333, 0.1846], ["N", 0.5, 0.0, 0.1846], ["N", 0.6667, 0.3333, 0.1846], ["N", 0.8333, 0.6667, 0.1846], ["N", 0.8333, 0.1667, 0.1846], ["Ga", 0.0, 0.5, 0.2274], ["Ga", 0.1667, 0.8333, 0.2274], ["Ga", 0.0, 0.0, 0.2274], ["Ga", 0.1667, 0.3333, 0.2274], ["Ga", 0.3333, 0.6667, 0.2274], ["Ga", 0.3333, 0.1667, 0.2274], ["Ga", 0.5, 0.5, 0.2274], ["Ga", 0.6667, 0.8333, 0.2274], ["Ga", 0.5, 0.0, 0.2274], ["Ga", 0.6667, 0.3333, 0.2274], ["Ga", 0.8333, 0.6667, 0.2274], ["Ga", 0.8333, 0.1667, 0.2274], ["N", 0.1667, 0.6667, 0.2414], ["N", 0.3333, 1.0, 0.2414], ["N", 0.1667, 0.1667, 0.2414], ["N", 0.3333, 0.5, 0.2414], ["N", 0.5, 0.8333, 0.2414], ["N", 0.5, 0.3333, 0.2414], ["N", 0.6667, 0.6667, 0.2414], ["N", 0.8333, 1.0, 0.2414], ["N", 0.6667, 0.1667, 0.2414], ["N", 0.8333, 0.5, 0.2414], ["N", 0.0, 0.8333, 0.2414], ["N", 1.0, 0.3333, 0.2414], ["H", 0.3333, 1.0, 0.2637], ["H", 0.1667, 0.1667, 0.2637], ["H", 0.3333, 0.5, 0.2637], ["H", 0.5, 0.8333, 0.2637], ["H", 0.6667, 0.6667, 0.2637], ["H", 0.6667, 0.1667, 0.2637], ["H", 0.8333, 0.5, 0.2637], ["H", 0.0, 0.8333, 0.2637], ["H", 1.0, 0.3333, 0.2637], ["O", 0.0807, 0.3474, 0.9042], ["Hf", 0.0084, 0.347, 0.6838], ["Hf", 0.6291, 0.7895, 0.7291], ["Hf", 0.2767, 0.4816, 0.9202], ["O", 0.2057, 0.8722, 0.9042], ["O", 0.6961, 0.3798, 0.6538], ["O", 0.8195, 0.089, 0.9066], ["O", 0.7947, 0.6594, 0.8188], ["O", 0.6986, 0.4852, 0.7054], ["O", 0.957, 0.6544, 0.9121], ["Hf", 0.5225, 0.3395, 0.6783], ["Hf", 0.3187, 0.8178, 0.9341], ["Hf", 0.0969, 0.6611, 0.8797], ["O", 0.9923, 0.9671, 0.9608], ["O", 0.8843, 0.4045, 0.7081], ["O", 0.8208, 0.3295, 0.9138], ["O", 0.7877, 0.9448, 0.7585], ["O", 0.0722, 0.4193, 0.8189], ["O", 0.8046, 0.6731, 0.6531], ["B", 0.96, 0.4342, 0.8167], ["O", 0.5758, 0.6414, 0.8623], ["O", 0.646, 0.4578, 0.8543], ["O", 0.1035, 0.1034, 0.8544], ["O", 0.3077, 0.5107, 0.8722], ["O", 0.9588, 0.4566, 0.9603], ["Hf", 0.7689, 0.6737, 0.865], ["O", 0.7397, 0.2184, 0.7617], ["O", 0.7479, 0.7619, 0.6957], ["O", 0.822, 0.3252, 0.8242], ["O", 0.4968, 0.1818, 0.907], ["O", 0.8722, 0.1689, 0.6573], ["Hf", 0.6423, 0.6619, 0.9337], ["O", 0.9895, 0.4872, 0.6556], ["O", 0.6636, 0.8336, 0.9585], ["O", 0.3957, 0.1238, 0.8599], ["Hf", 0.3488, 0.5145, 0.6762], ["O", 0.4933, 0.8844, 0.9051], ["O", 0.3138, 0.3387, 0.8296], ["Hf", 0.3959, 0.0908, 0.8093], ["O", 0.3626, 0.6681, 0.6537], ["O", 0.6276, 0.1671, 0.8669], ["O", 0.0183, 0.1563, 0.7902], ["O", 0.9451, 0.1832, 0.7135], ["O", 0.6504, 0.3489, 0.9608], ["O", 0.8015, 0.7957, 0.9046], ["Hf", 0.1859, 0.984, 0.8683], ["Hf", 0.9183, 0.0166, 0.8775], ["B", 0.6145, 0.5303, 0.7633], ["O", 0.4815, 0.4345, 0.7565], ["O", 0.3637, 0.355, 0.9046], ["B", 0.7465, 0.7459, 0.6663], ["O", 0.2669, 0.7545, 0.8552], ["O", 0.7993, 0.1347, 0.9624], ["O", 0.4539, 0.6226, 0.7145], ["O", 0.3217, 0.0981, 0.7719], ["O", 0.7306, 0.9718, 0.8108], ["O", 0.1995, 0.9601, 0.8251], ["Hf", 0.8664, 0.5483, 0.6801], ["O", 0.1989, 0.7707, 0.7885], ["Hf", 0.4749, 0.3083, 0.9347], ["O", 0.7119, 0.4838, 0.7682], ["Hf", 0.7858, 0.8319, 0.7992], ["Hf", 0.1048, 0.2562, 0.8255], ["O", 0.9481, 0.4812, 0.8669], ["Hf", 0.3141, 0.4582, 0.7412], ["O", 0.3944, 0.1842, 0.6534], ["O", 0.5454, 0.2837, 0.8073], ["O", 0.4568, 0.7304, 0.826], ["O", 0.6589, 0.6721, 0.7666], ["O", 0.1638, 0.8277, 0.9596], ["O", 0.4913, 0.9724, 0.9589], ["Hf", 0.9953, 0.0963, 0.7477], ["Hf", 0.4205, 0.7178, 0.8685], ["O", 0.3368, 0.1764, 0.9609], ["Hf", 0.3624, 0.7459, 0.7911], ["Hf", 0.7221, 0.3526, 0.7358], ["Hf", 0.9569, 0.2899, 0.9378], ["O", 0.6754, 0.9524, 0.7056], ["O", 0.6603, 0.504, 0.9135], ["Hf", 0.653, 0.9805, 0.9345], ["O", 0.9287, 0.1791, 0.8537], ["O", 0.1992, 0.2459, 0.7461], ["Hf", 0.0967, 0.9085, 0.6857], ["O", 0.998, 0.9865, 0.657], ["O", 0.4969, 0.489, 0.6538], ["O", 0.9722, 0.8775, 0.7858], ["O", 0.3183, 0.6637, 0.9589], ["O", 0.4943, 0.4933, 0.9592], ["O", 0.2289, 0.6392, 0.9084], ["O", 0.0612, 0.9937, 0.9019], ["Hf", 0.852, 0.007, 0.6847], ["O", 0.1852, 0.4554, 0.7076], ["O", 0.9807, 0.9743, 0.7141], ["Hf", 0.0463, 0.7742, 0.8086], ["Hf", 0.8338, 0.2757, 0.8703], ["O", 0.4813, 0.6466, 0.9135], ["Hf", 0.4364, 0.4302, 0.8626], ["Hf", 0.0178, 0.8478, 0.9331], ["O", 0.537, 0.2303, 0.7176], ["Hf", 0.7255, 0.4424, 0.8148], ["O", 0.5161, 0.8378, 0.7593], ["O", 0.2524, 0.0282, 0.7108], ["O", 0.3763, 0.3552, 0.703], ["Hf", 0.6617, 0.0263, 0.7779], ["O", 0.1509, 0.3535, 0.9579], ["O", 0.015, 0.7715, 0.8568], ["B", 0.5109, 0.1587, 0.8783], ["O", 0.8295, 0.6676, 0.959], ["O", 0.1738, 0.8587, 0.6526], ["O", 0.8277, 0.8672, 0.8476], ["O", 0.2922, 0.5601, 0.7727], ["Hf", 0.8169, 0.4874, 0.9349], ["O", 0.1691, 0.362, 0.6551], ["O", 0.9975, 0.7169, 0.7003], ["Hf", 0.3474, 0.1896, 0.7347], ["O", 0.4852, 0.981, 0.8002], ["O", 0.9525, 0.5495, 0.8071], ["O", 0.7105, 0.8331, 0.6515]]}, "structure_after_r2scan": {"lattice_angstrom": [[9.567, 5.524, 0.0], [-9.567, 5.524, 0.0], [0.0, 0.0, 45.683]], "sites_fractional": [["Ga", 0.0045, 0.5022, 0.6151], ["Ga", 0.1683, 0.8348, 0.6144], ["Ga", 0.0046, 0.9998, 0.6167], ["Ga", 0.1695, 0.3364, 0.6152], ["Ga", 0.3371, 0.6684, 0.6149], ["Ga", 0.3423, 0.1694, 0.6155], ["Ga", 0.5016, 0.4994, 0.6129], ["Ga", 0.6733, 0.8352, 0.6125], ["Ga", 0.5021, 0.0034, 0.6082], ["Ga", 0.6728, 0.3414, 0.6146], ["Ga", 0.8327, 0.6705, 0.6122], ["Ga", 0.8428, 0.1691, 0.6167], ["N", 0.1708, 0.6684, 0.6008], ["N", 0.3357, 0.0013, 0.5992], ["N", 0.1718, 0.1683, 0.6023], ["N", 0.3352, 0.5007, 0.5997], ["N", 0.5058, 0.8373, 0.6004], ["N", 0.5058, 0.3359, 0.5991], ["N", 0.6655, 0.6666, 0.5987], ["N", 0.8402, 0.0046, 0.6005], ["N", 0.674, 0.1709, 0.6023], ["N", 0.8404, 0.5065, 0.6], ["N", 0.0009, 0.8355, 0.5998], ["N", 0.0023, 0.335, 0.6006], ["Ga", 0.1668, 0.6666, 0.558], ["Ga", 0.332, 0.0003, 0.5567], ["Ga", 0.1672, 0.1669, 0.5587], ["Ga", 0.3331, 0.4995, 0.5575], ["Ga", 0.5003, 0.8322, 0.5569], ["Ga", 0.5005, 0.3336, 0.5573], ["Ga", 0.6662, 0.6659, 0.5566], ["Ga", 0.8356, 0.0016, 0.5579], ["Ga", 0.6698, 0.1691, 0.5576], ["Ga", 0.8349, 0.5013, 0.5575], ["Ga", 0.0001, 0.8343, 0.5575], ["Ga", 0.0007, 0.3338, 0.5579], ["N", 0.0, 0.5, 0.5433], ["N", 0.1667, 0.8333, 0.5433], ["N", 0.0, 0.0, 0.5433], ["N", 0.1667, 0.3333, 0.5433], ["N", 0.3333, 0.6667, 0.5433], ["N", 0.3333, 0.1667, 0.5433], ["N", 0.5, 0.5, 0.5433], ["N", 0.6667, 0.8333, 0.5433], ["N", 0.5, 0.0, 0.5433], ["N", 0.6667, 0.3333, 0.5433], ["N", 0.8333, 0.6667, 0.5433], ["N", 0.8333, 0.1667, 0.5433], ["Ga", 0.0, 0.5, 0.5005], ["Ga", 0.1667, 0.8333, 0.5005], ["Ga", 0.0, 0.0, 0.5005], ["Ga", 0.1667, 0.3333, 0.5005], ["Ga", 0.3333, 0.6667, 0.5005], ["Ga", 0.3333, 0.1667, 0.5005], ["Ga", 0.5, 0.5, 0.5005], ["Ga", 0.6667, 0.8333, 0.5005], ["Ga", 0.5, 0.0, 0.5005], ["Ga", 0.6667, 0.3333, 0.5005], ["Ga", 0.8333, 0.6667, 0.5005], ["Ga", 0.8333, 0.1667, 0.5005], ["N", 0.1667, 0.6667, 0.4865], ["N", 0.3333, 1.0, 0.4865], ["N", 0.1667, 0.1667, 0.4865], ["N", 0.3333, 0.5, 0.4865], ["N", 0.5, 0.8333, 0.4865], ["N", 0.5, 0.3333, 0.4865], ["N", 0.6667, 0.6667, 0.4865], ["N", 0.8333, 1.0, 0.4865], ["N", 0.6667, 0.1667, 0.4865], ["N", 0.8333, 0.5, 0.4865], ["N", 0.0, 0.8333, 0.4865], ["N", 1.0, 0.3333, 0.4865], ["Ga", 0.1667, 0.6667, 0.4436], ["Ga", 0.3333, 1.0, 0.4436], ["Ga", 0.1667, 0.1667, 0.4436], ["Ga", 0.3333, 0.5, 0.4436], ["Ga", 0.5, 0.8333, 0.4436], ["Ga", 0.5, 0.3333, 0.4436], ["Ga", 0.6667, 0.6667, 0.4436], ["Ga", 0.8333, 1.0, 0.4436], ["Ga", 0.6667, 0.1667, 0.4436], ["Ga", 0.8333, 0.5, 0.4436], ["Ga", 0.0, 0.8333, 0.4436], ["Ga", 1.0, 0.3333, 0.4436], ["N", 0.0, 0.5, 0.4296], ["N", 0.1667, 0.8333, 0.4296], ["N", 0.0, 0.0, 0.4296], ["N", 0.1667, 0.3333, 0.4296], ["N", 0.3333, 0.6667, 0.4296], ["N", 0.3333, 0.1667, 0.4296], ["N", 0.5, 0.5, 0.4296], ["N", 0.6667, 0.8333, 0.4296], ["N", 0.5, 0.0, 0.4296], ["N", 0.6667, 0.3333, 0.4296], ["N", 0.8333, 0.6667, 0.4296], ["N", 0.8333, 0.1667, 0.4296], ["Ga", 0.0, 0.5, 0.3868], ["Ga", 0.1667, 0.8333, 0.3868], ["Ga", 0.0, 0.0, 0.3868], ["Ga", 0.1667, 0.3333, 0.3868], ["Ga", 0.3333, 0.6667, 0.3868], ["Ga", 0.3333, 0.1667, 0.3868], ["Ga", 0.5, 0.5, 0.3868], ["Ga", 0.6667, 0.8333, 0.3868], ["Ga", 0.5, 0.0, 0.3868], ["Ga", 0.6667, 0.3333, 0.3868], ["Ga", 0.8333, 0.6667, 0.3868], ["Ga", 0.8333, 0.1667, 0.3868], ["N", 0.1667, 0.6667, 0.3728], ["N", 0.3333, 1.0, 0.3728], ["N", 0.1667, 0.1667, 0.3728], ["N", 0.3333, 0.5, 0.3728], ["N", 0.5, 0.8333, 0.3728], ["N", 0.5, 0.3333, 0.3728], ["N", 0.6667, 0.6667, 0.3728], ["N", 0.8333, 1.0, 0.3728], ["N", 0.6667, 0.1667, 0.3728], ["N", 0.8333, 0.5, 0.3728], ["N", 0.0, 0.8333, 0.3728], ["N", 1.0, 0.3333, 0.3728], ["H", 0.3333, 1.0, 0.3504], ["H", 0.1667, 0.1667, 0.3504], ["H", 0.3333, 0.5, 0.3504], ["H", 0.5, 0.8333, 0.3504], ["H", 0.6667, 0.6667, 0.3504], ["H", 0.6667, 0.1667, 0.3504], ["H", 0.8333, 0.5, 0.3504], ["H", 0.0, 0.8333, 0.3504], ["H", 1.0, 0.3333, 0.3504], ["Ga", 0.9956, 0.4952, 0.0003], ["Ga", 0.1631, 0.8303, 0.0002], ["Ga", 0.9971, 0.9965, 0.9995], ["Ga", 0.1648, 0.3333, 0.9984], ["Ga", 0.3297, 0.6633, 0.9986], ["Ga", 0.3282, 0.1637, 0.0002], ["Ga", 0.4951, 0.4956, 1.0], ["Ga", 0.6644, 0.8326, 0.0005], ["Ga", 0.4955, 0.9972, 0.9998], ["Ga", 0.661, 0.3329, 0.0009], ["Ga", 0.8324, 0.6673, 0.0002], ["Ga", 0.8256, 0.1608, 0.0028], ["N", 0.1627, 0.6625, 0.0135], ["N", 0.3301, 0.997, 0.0138], ["N", 0.1621, 0.1663, 0.0133], ["N", 0.3301, 0.4983, 0.0135], ["N", 0.497, 0.8309, 0.0137], ["N", 0.4951, 0.3315, 0.0149], ["N", 0.6635, 0.665, 0.0133], ["N", 0.8304, 0.996, 0.0146], ["N", 0.6598, 0.165, 0.0142], ["N", 0.8306, 0.4993, 0.0141], ["N", 0.9984, 0.8307, 0.0146], ["N", 0.9962, 0.3289, 0.014], ["Ga", 0.1664, 0.6663, 0.0564], ["Ga", 0.3331, 0.9998, 0.0566], ["Ga", 0.166, 0.1671, 0.0562], ["Ga", 0.3327, 0.4998, 0.0563], ["Ga", 0.4994, 0.8328, 0.0565], ["Ga", 0.4992, 0.3332, 0.057], ["Ga", 0.6663, 0.6664, 0.0565], ["Ga", 0.8334, 0.9989, 0.0571], ["Ga", 0.6651, 0.1664, 0.057], ["Ga", 0.8333, 0.5003, 0.0567], ["Ga", 0.0, 0.833, 0.0569], ["Ga", 0.0005, 0.3332, 0.0567], ["N", 0.0, 0.5, 0.0709], ["N", 0.1667, 0.8333, 0.0709], ["N", 0.0, 0.0, 0.0709], ["N", 0.1667, 0.3333, 0.0709], ["N", 0.3333, 0.6667, 0.0709], ["N", 0.3333, 0.1667, 0.0709], ["N", 0.5, 0.5, 0.0709], ["N", 0.6667, 0.8333, 0.0709], ["N", 0.5, 0.0, 0.0709], ["N", 0.6667, 0.3333, 0.0709], ["N", 0.8333, 0.6667, 0.0709], ["N", 0.8333, 0.1667, 0.0709], ["Ga", 0.0, 0.5, 0.1137], ["Ga", 0.1667, 0.8333, 0.1137], ["Ga", 0.0, 0.0, 0.1137], ["Ga", 0.1667, 0.3333, 0.1137], ["Ga", 0.3333, 0.6667, 0.1137], ["Ga", 0.3333, 0.1667, 0.1137], ["Ga", 0.5, 0.5, 0.1137], ["Ga", 0.6667, 0.8333, 0.1137], ["Ga", 0.5, 0.0, 0.1137], ["Ga", 0.6667, 0.3333, 0.1137], ["Ga", 0.8333, 0.6667, 0.1137], ["Ga", 0.8333, 0.1667, 0.1137], ["N", 0.1667, 0.6667, 0.1277], ["N", 0.3333, 1.0, 0.1277], ["N", 0.1667, 0.1667, 0.1277], ["N", 0.3333, 0.5, 0.1277], ["N", 0.5, 0.8333, 0.1277], ["N", 0.5, 0.3333, 0.1277], ["N", 0.6667, 0.6667, 0.1277], ["N", 0.8333, 1.0, 0.1277], ["N", 0.6667, 0.1667, 0.1277], ["N", 0.8333, 0.5, 0.1277], ["N", 0.0, 0.8333, 0.1277], ["N", 1.0, 0.3333, 0.1277], ["Ga", 0.1667, 0.6667, 0.1706], ["Ga", 0.3333, 1.0, 0.1706], ["Ga", 0.1667, 0.1667, 0.1706], ["Ga", 0.3333, 0.5, 0.1706], ["Ga", 0.5, 0.8333, 0.1706], ["Ga", 0.5, 0.3333, 0.1706], ["Ga", 0.6667, 0.6667, 0.1706], ["Ga", 0.8333, 1.0, 0.1706], ["Ga", 0.6667, 0.1667, 0.1706], ["Ga", 0.8333, 0.5, 0.1706], ["Ga", 0.0, 0.8333, 0.1706], ["Ga", 1.0, 0.3333, 0.1706], ["N", 0.0, 0.5, 0.1846], ["N", 0.1667, 0.8333, 0.1846], ["N", 0.0, 0.0, 0.1846], ["N", 0.1667, 0.3333, 0.1846], ["N", 0.3333, 0.6667, 0.1846], ["N", 0.3333, 0.1667, 0.1846], ["N", 0.5, 0.5, 0.1846], ["N", 0.6667, 0.8333, 0.1846], ["N", 0.5, 0.0, 0.1846], ["N", 0.6667, 0.3333, 0.1846], ["N", 0.8333, 0.6667, 0.1846], ["N", 0.8333, 0.1667, 0.1846], ["Ga", 0.0, 0.5, 0.2274], ["Ga", 0.1667, 0.8333, 0.2274], ["Ga", 0.0, 0.0, 0.2274], ["Ga", 0.1667, 0.3333, 0.2274], ["Ga", 0.3333, 0.6667, 0.2274], ["Ga", 0.3333, 0.1667, 0.2274], ["Ga", 0.5, 0.5, 0.2274], ["Ga", 0.6667, 0.8333, 0.2274], ["Ga", 0.5, 0.0, 0.2274], ["Ga", 0.6667, 0.3333, 0.2274], ["Ga", 0.8333, 0.6667, 0.2274], ["Ga", 0.8333, 0.1667, 0.2274], ["N", 0.1667, 0.6667, 0.2414], ["N", 0.3333, 1.0, 0.2414], ["N", 0.1667, 0.1667, 0.2414], ["N", 0.3333, 0.5, 0.2414], ["N", 0.5, 0.8333, 0.2414], ["N", 0.5, 0.3333, 0.2414], ["N", 0.6667, 0.6667, 0.2414], ["N", 0.8333, 1.0, 0.2414], ["N", 0.6667, 0.1667, 0.2414], ["N", 0.8333, 0.5, 0.2414], ["N", 0.0, 0.8333, 0.2414], ["N", 1.0, 0.3333, 0.2414], ["H", 0.3333, 1.0, 0.2637], ["H", 0.1667, 0.1667, 0.2637], ["H", 0.3333, 0.5, 0.2637], ["H", 0.5, 0.8333, 0.2637], ["H", 0.6667, 0.6667, 0.2637], ["H", 0.6667, 0.1667, 0.2637], ["H", 0.8333, 0.5, 0.2637], ["H", 0.0, 0.8333, 0.2637], ["H", 1.0, 0.3333, 0.2637], ["O", 0.0825, 0.3565, 0.904], ["Hf", 0.0087, 0.3474, 0.6847], ["Hf", 0.6276, 0.7905, 0.7302], ["Hf", 0.2798, 0.4841, 0.9205], ["O", 0.211, 0.8734, 0.9032], ["O", 0.696, 0.3813, 0.6535], ["O", 0.8258, 0.0921, 0.9072], ["O", 0.7985, 0.6626, 0.8193], ["O", 0.6976, 0.4855, 0.7053], ["O", 0.9593, 0.6572, 0.9117], ["Hf", 0.5222, 0.3386, 0.6784], ["Hf", 0.3223, 0.8209, 0.9336], ["Hf", 0.1023, 0.6648, 0.8791], ["O", 0.9911, 0.9675, 0.9607], ["O", 0.8819, 0.4025, 0.7083], ["O", 0.8216, 0.3302, 0.9138], ["O", 0.7871, 0.9475, 0.7589], ["O", 0.0801, 0.4267, 0.8202], ["O", 0.8064, 0.6748, 0.6534], ["B", 0.9673, 0.4404, 0.8174], ["O", 0.5806, 0.6425, 0.8632], ["O", 0.651, 0.46, 0.8545], ["O", 0.1068, 0.1059, 0.8544], ["O", 0.3124, 0.5104, 0.8721], ["O", 0.9608, 0.4589, 0.9602], ["Hf", 0.773, 0.6749, 0.8657], ["O", 0.734, 0.2166, 0.7612], ["O", 0.7462, 0.7599, 0.6962], ["O", 0.8295, 0.3293, 0.8242], ["O", 0.5017, 0.1865, 0.907], ["O", 0.8724, 0.1699, 0.6573], ["Hf", 0.6448, 0.6635, 0.9337], ["O", 0.9894, 0.4875, 0.6556], ["O", 0.6645, 0.8345, 0.9584], ["O", 0.4011, 0.1289, 0.8601], ["Hf", 0.3502, 0.5149, 0.677], ["O", 0.4983, 0.8874, 0.9049], ["O", 0.321, 0.3394, 0.83], ["Hf", 0.4006, 0.0949, 0.8098], ["O", 0.3641, 0.6665, 0.6536], ["O", 0.633, 0.1702, 0.8671], ["O", 0.0266, 0.1665, 0.7905], ["O", 0.9462, 0.1833, 0.7137], ["O", 0.6532, 0.3528, 0.9609], ["O", 0.8047, 0.7968, 0.9052], ["Hf", 0.1901, 0.9883, 0.8683], ["Hf", 0.9227, 0.0202, 0.8777], ["B", 0.6162, 0.5317, 0.7636], ["O", 0.4834, 0.4358, 0.7561], ["O", 0.3648, 0.3565, 0.9053], ["B", 0.7464, 0.7462, 0.6669], ["O", 0.2675, 0.7465, 0.8527], ["O", 0.8009, 0.1366, 0.9626], ["O", 0.4533, 0.6234, 0.7152], ["O", 0.3303, 0.1042, 0.772], ["O", 0.7364, 0.9777, 0.8115], ["O", 0.2038, 0.9644, 0.8251], ["Hf", 0.8664, 0.5479, 0.6807], ["O", 0.2004, 0.7738, 0.7879], ["Hf", 0.4767, 0.3097, 0.9351], ["O", 0.7134, 0.4854, 0.7684], ["Hf", 0.7858, 0.833, 0.8004], ["Hf", 0.1113, 0.2619, 0.8262], ["O", 0.9467, 0.4866, 0.8672], ["Hf", 0.3147, 0.46, 0.7421], ["O", 0.3978, 0.1828, 0.653], ["O", 0.5549, 0.2846, 0.8077], ["O", 0.4686, 0.7327, 0.8262], ["O", 0.6597, 0.6727, 0.7671], ["O", 0.1661, 0.8296, 0.9593], ["O", 0.4944, 0.975, 0.9588], ["Hf", 0.9955, 0.0956, 0.7486], ["Hf", 0.4251, 0.7175, 0.8686], ["O", 0.339, 0.1751, 0.9609], ["Hf", 0.3632, 0.7471, 0.7929], ["Hf", 0.7197, 0.3527, 0.736], ["Hf", 0.9586, 0.2912, 0.9376], ["O", 0.6738, 0.9507, 0.7056], ["O", 0.6617, 0.5051, 0.9135], ["Hf", 0.6564, 0.9832, 0.9345], ["O", 0.9349, 0.1836, 0.8542], ["O", 0.1994, 0.2461, 0.7453], ["Hf", 0.0939, 0.9075, 0.6865], ["O", 0.9973, 0.9874, 0.6572], ["O", 0.4961, 0.4884, 0.6535], ["O", 0.9732, 0.8834, 0.7861], ["O", 0.3196, 0.6655, 0.9586], ["O", 0.495, 0.4945, 0.9591], ["O", 0.2375, 0.6454, 0.9073], ["O", 0.0652, 0.996, 0.902], ["Hf", 0.8515, 0.008, 0.6853], ["O", 0.1855, 0.4556, 0.7079], ["O", 0.9785, 0.973, 0.7145], ["Hf", 0.0508, 0.7796, 0.8085], ["Hf", 0.8394, 0.2808, 0.8702], ["O", 0.4838, 0.6483, 0.9136], ["Hf", 0.4411, 0.4303, 0.8633], ["Hf", 0.019, 0.8497, 0.9331], ["O", 0.5361, 0.2306, 0.7171], ["Hf", 0.7317, 0.446, 0.8152], ["O", 0.5159, 0.8379, 0.7605], ["O", 0.2524, 0.0283, 0.7107], ["O", 0.3764, 0.3559, 0.7024], ["Hf", 0.6612, 0.0273, 0.7791], ["O", 0.1521, 0.3536, 0.9579], ["O", 0.022, 0.7767, 0.8568], ["B", 0.5164, 0.1628, 0.8784], ["O", 0.8316, 0.669, 0.959], ["O", 0.1683, 0.8584, 0.6526], ["O", 0.8311, 0.869, 0.8482], ["O", 0.2962, 0.5625, 0.7736], ["Hf", 0.82, 0.4893, 0.9345], ["O", 0.1696, 0.3634, 0.6554], ["O", 0.9976, 0.7155, 0.7008], ["Hf", 0.3471, 0.1899, 0.7346], ["O", 0.4847, 0.9802, 0.8013], ["O", 0.9584, 0.5546, 0.8074], ["O", 0.7105, 0.8329, 0.6518]]}, "definitions": "The barrier for holes is the channel's valence edge less the insulator's, and that for electrons is the insulator's conduction edge less the channel's. By our own rule, the glass's valence edge passes over one filled level for every 20 anions, which in oxides usually puts it 0.2 to 0.7 eV under the highest, and with nitrogen can put it further. Its conduction edge passes over up to as many empty levels that are spread over fewer than ten atoms.", "run_times": ["r²SCAN and HSE06 on the channel's crystal (4 atoms): 11 s on 16 vCPUs (Intel Xeon).", "melt, quench and vibrations of the glass with PET-MAD, 6 runs (103 atoms): 1,745 to 2,161 s each on 4 vCPUs (AMD EPYC).", "r²SCAN relaxation of the glass in the DFT code, 6 runs (103 atoms): 133 to 695 s each on 16 vCPUs (AMD EPYC, Intel Xeon).", "levels of the glass in the DFT code, once with HSE06 and twice with dielectric-dependent PBE0, 6 runs (103 atoms): 471 to 980 s each on 16 vCPUs (AMD EPYC).", "melt and quench of the insulator on the channel with PET-MAD, 10 runs (286 atoms): 1,378 to 2,727 s each on 16 vCPUs (AMD EPYC, Intel Xeon).", "r²SCAN relaxation of the stack in the DFT code, 10 runs (376 atoms): 336 to 963 s each on 16 vCPUs (AMD EPYC, Intel Xeon)."]}